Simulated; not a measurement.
{"material": "TiN(001) on Nb-ended Nb₂AlC(0001) (211 MAX structure)", "family": "metal films on conducting carbides and nitrides", "design": {"metal": "TiN(001)", "substrate": "Nb2AlC(0001):Nb"}, "interface": "TiN(001) on Nb-ended Nb₂AlC(0001) (211 MAX structure)", "metal_structure": "rock salt", "model": "A clean film on a clean face, at 0 K. It is strained to a common cell with at least six of its atoms to a layer, and never to a smaller one or a multiple of that, even where the two lattices match, so it usually meets the face at many different sites. The work of adhesion is the work to part them, or twice the metal's surface energy if that is less. The contact angle follows from it by the Young–Dupré equation.", "method": "r²SCAN+rVV10 with PAW at 450 eV, in the DFT code. The learned potential PET-MAD searched for the face's reconstruction and the film's placing, and DFT relaxed the lowest that it found, with the ceramic's lower half held and the film's outer layers rigid. There is no dipole correction. Each material's crystal and surface energy, and an insulator's band edges, were calculated once beforehand, and aren't among this design's timed runs.", "check_against_measurements": {"summary": "The work of adhesion was compared with published wetting, mostly read at second hand (Samsonov 1980, Xiao 1996, Nicholas 1998, Frage 2002, and others). Nearly all is of liquid drops, whose works were divided by 0.78, the median ratio of the liquids' measured tensions to the calculated surface energies. Only six pairs on these crystals were scored, too few for a verdict. Changes between Ag, Cu, Co and Ni on TiN were 0.89 J/m² off, against 1.68 for predicting none. The one change of substrate was 2.7 J/m² off, against a single doubtful angle for Co on ZrN, so the least change is supported only for a change of metal. On TiN and TiC, Ag, Cu, Co and Sn came out 0.5 to 1.2 J/m² too high. Pairs that reacted in the laboratory or were disputed were left out, though some are allowed here, such as Co on TiC. The angle was not scored, and the height is unchecked. Those six are all on the rock salt structure. Two that were found later, Cu on Mo₂C and Ag on Ti₂SnC, were missed by 0.1 and 0.2 J/m². The second was calculated to wet fully, so its value is just twice silver's surface energy. The other structures are unchecked, as are films of Sb, Bi and compounds.", "properties": {"work of adhesion": {"bar": "missed, with an error in a change of 1.30 J/m² where at most 0.45 was allowed, on 4 independent changes where 8 were needed", "least_change_taken_as_resolved": "1.5 J/m²"}}}, "warnings": ["This face's ending names its highest atoms, or an ionic crystal's highest cation, which needn't make up its whole outer plane.", "The film is perfectly ordered, and none of its elements is let gather at a face. Its contact angle is only formal."], "caution": "Some of these results are doubtful; see the notes after them.", "work_of_adhesion_J_per_m2": 2.99, "work_to_part_J_per_m2": 2.99, "work_to_part_before_sides_relax_J_per_m2": 3.77, "work_to_part_by_PET_MAD_J_per_m2": 2.36, "given_back_as_sides_relax_J_per_m2": {"film": 0.52, "ceramic": 0.26}, "contact_angle_degrees": 47, "metal_surface_energy_J_per_m2": 1.78, "ceramic_surface_energy_mean_of_both_faces_J_per_m2": 2.66, "first_layer_above_highest_ceramic_atom_angstrom": 2.2, "first_layer_to_nearest_ceramic_atom": {"N–Nb": {"least_angstrom": 2.24, "mean_angstrom": 2.4, "film_atoms": 11, "film_atoms_near_the_least": 11, "near_means_within_angstrom": 0.35}, "N–C": {"least_angstrom": 3.25, "mean_angstrom": 3.65, "film_atoms": 11, "film_atoms_near_the_least": 5, "near_means_within_angstrom": 0.35}, "N–Al": {"least_angstrom": 6.41, "mean_angstrom": 7.0, "film_atoms": 11, "film_atoms_near_the_least": 1, "near_means_within_angstrom": 0.35}, "Ti–Nb": {"least_angstrom": 2.61, "mean_angstrom": 2.76, "film_atoms": 11, "film_atoms_near_the_least": 11, "near_means_within_angstrom": 0.35}, "Ti–C": {"least_angstrom": 3.66, "mean_angstrom": 3.8, "film_atoms": 11, "film_atoms_near_the_least": 11, "near_means_within_angstrom": 0.35}, "Ti–Al": {"least_angstrom": 7.09, "mean_angstrom": 7.23, "film_atoms": 11, "film_atoms_near_the_least": 11, "near_means_within_angstrom": 0.35}}, "in_the_top_angstrom_of_a_cell_of_the_bare_face": "1 Nb", "area_angstrom2": 99.8, "film_principal_strains": [0.0373, -0.02], "angle_as_laid_between_film_shortest_in_plane_bond_and_face_shortest_repeat_degrees": 3.2, "k_mesh": [3, 3, 1], "crystals": ["Nb₂AlC is indexed in P63/mmc, with a = 3.099 Å, c = 13.924 Å, as DFT relaxed it. It started from the Materials Project's entry mp-996162, which PET-MAD relaxed first."], "structure_relaxed_by_PET_MAD": {"cell_angstrom": [[-4.648, 8.051, 0.0], [-10.846, -2.684, 0.0], [0.0, 0.0, 31.399]], "elements": ["Nb", "Nb", "Nb", "Nb", "Nb", "Nb", "Nb", "Nb", "Nb", "Nb", "Nb", "Nb", "C", "C", "C", "C", "C", "C", "C", "C", "C", "C", "C", "C", "Nb", "Nb", "Nb", "Nb", "Nb", "Nb", "Nb", "Nb", "Nb", "Nb", "Nb", "Nb", "Al", "Al", "Al", "Al", "Al", "Al", "Al", "Al", "Al", "Al", "Al", "Al", "Nb", "Nb", "Nb", "Nb", "Nb", "Nb", "Nb", "Nb", "Nb", "Nb", "Nb", "Nb", "C", "C", "C", "C", "C", "C", "C", "C", "C", "C", "C", "C", "Nb", "Nb", "Nb", "Nb", "Nb", "Nb", "Nb", "Nb", "Nb", "Nb", "Nb", "Nb", "Al", "Al", "Al", "Al", "Al", "Al", "Al", "Al", "Al", "Al", "Al", "Al", "Ti", "Ti", "Ti", "Ti", "Ti", "Ti", "Ti", "Ti", "Ti", "Ti", "Ti", "N", "N", "N", "N", "N", "N", "N", "N", "N", "N", "N", "Ti", "Ti", "Ti", "Ti", "Ti", "Ti", "Ti", "Ti", "Ti", "Ti", "Ti", "N", "N", "N", "N", "N", "N", "N", "N", "N", "N", "N", "Ti", "Ti", "Ti", "Ti", "Ti", "Ti", "Ti", "Ti", "Ti", "Ti", "Ti", "N", "N", "N", "N", "N", "N", "N", "N", "N", "N", "N", "Ti", "Ti", "Ti", "Ti", "Ti", "Ti", "Ti", "Ti", "Ti", "Ti", "Ti", "N", "N", "N", "N", "N", "N", "N", "N", "N", "N", "N"], "positions_angstrom": [[-12.251, 3.574, 17.197], [-10.734, 0.774, 17.17], [-9.305, 3.365, 16.963], [-9.242, -1.957, 17.272], [-7.787, 0.821, 17.2], [-6.352, 3.673, 17.236], [-10.732, 6.294, 17.163], [-4.685, 1.157, 17.284], [-3.032, 3.749, 17.294], [-7.912, 6.313, 17.146], [-1.573, 0.915, 17.265], [-4.734, 6.242, 17.292], [-12.341, 5.359, 15.936], [-10.871, 2.582, 15.853], [-9.315, 5.294, 15.897], [-9.258, -0.098, 15.909], [-7.712, 2.619, 15.87], [-6.261, 5.423, 15.953], [-6.157, 0.033, 15.989], [-4.67, 2.812, 16.002], [-3.085, 5.427, 15.969], [-3.141, 0.078, 16.048], [-1.566, 2.683, 16.006], [-4.661, 8.038, 15.991], [-10.847, 4.459, 14.656], [-9.282, 1.715, 14.612], [-7.744, 4.486, 14.665], [-7.709, -0.913, 14.7], [-6.172, 1.792, 14.707], [-4.66, 4.515, 14.74], [-4.636, -0.858, 14.719], [-3.108, 1.823, 14.764], [-12.414, 1.752, 14.698], [-6.22, 7.197, 14.738], [-10.854, -0.929, 14.718], [-13.949, 4.471, 14.727], [-12.427, 3.567, 12.444], [-10.878, 0.858, 12.439], [-9.293, 3.575, 12.429], [-9.298, -1.797, 12.454], [-7.706, 0.873, 12.435], [-6.174, 3.586, 12.448], [-10.834, 6.268, 12.443], [-4.628, 0.906, 12.455], [-3.124, 3.578, 12.454], [-7.744, 6.287, 12.449], [-1.571, 0.907, 12.458], [-4.663, 6.282, 12.46], [-10.846, 4.473, 10.206], [-9.297, 1.789, 10.206], [-7.747, 4.473, 10.206], [-7.747, -0.895, 10.206], [-6.198, 1.789, 10.206], [-4.648, 4.473, 10.206], [-4.648, -0.895, 10.206], [-3.099, 1.789, 10.206], [-12.396, 1.789, 10.206], [-6.198, 7.157, 10.206], [-10.846, -0.895, 10.206], [-13.945, 4.473, 10.206], [-12.395, 5.368, 8.96], [-10.845, 2.684, 8.96], [-9.296, 5.368, 8.96], [-9.296, 0.0, 8.96], [-7.746, 2.684, 8.96], [-6.197, 5.368, 8.96], [-6.197, 0.0, 8.96], [-4.647, 2.684, 8.96], [-13.944, 2.684, 8.96], [-3.098, 0.0, 8.96], [-12.395, 0.0, 8.96], [-10.845, -2.683, 8.96], [-12.393, 3.58, 7.708], [-10.844, 0.896, 7.708], [-9.294, 3.58, 7.708], [-9.294, -1.788, 7.708], [-7.745, 0.896, 7.708], [-6.195, 3.58, 7.708], [-10.844, 6.263, 7.708], [-4.646, 0.896, 7.708], [-3.096, 3.58, 7.708], [-7.745, 6.263, 7.708], [-1.547, 0.896, 7.708], [-4.646, 6.263, 7.708], [-10.846, 4.473, 5.5], [-9.297, 1.789, 5.5], [-7.747, 4.473, 5.5], [-7.747, -0.894, 5.5], [-6.198, 1.789, 5.5], [-4.648, 4.473, 5.5], [-4.648, -0.894, 5.5], [-3.099, 1.789, 5.5], [-12.396, 1.789, 5.5], [-6.198, 7.157, 5.5], [-10.846, -0.894, 5.5], [-13.945, 4.473, 5.5], [-13.837, 7.811, 19.602], [-11.728, 5.698, 19.625], [-9.248, 3.842, 19.562], [-11.454, 9.856, 19.612], [-18.198, 7.354, 19.644], [-15.843, 5.502, 19.659], [-13.715, 3.537, 19.594], [-16.223, 9.67, 19.6], [-9.387, 7.779, 19.642], [-17.813, 3.224, 19.63], [-20.338, 9.34, 19.611], [-11.648, 7.813, 19.449], [-9.325, 5.809, 19.278], [-6.973, 3.831, 19.516], [-20.282, 7.167, 19.564], [-16.008, 7.592, 19.395], [-13.772, 5.726, 19.543], [-11.589, 3.651, 19.497], [-13.973, 9.835, 18.636], [-17.999, 5.316, 19.477], [-15.772, 3.411, 19.551], [-18.27, 9.441, 19.558], [-13.866, 9.756, 21.782], [-11.629, 7.795, 21.642], [-9.347, 5.813, 21.685], [-7.094, 3.859, 21.658], [-18.228, 9.484, 21.69], [-15.965, 7.578, 21.649], [-13.728, 5.633, 21.679], [-11.465, 3.641, 21.646], [-20.32, 7.257, 21.691], [-18.06, 5.326, 21.668], [-15.818, 3.397, 21.692], [-13.795, 7.695, 21.677], [-11.541, 5.719, 21.671], [-9.278, 3.746, 21.6], [-11.659, 9.852, 21.679], [-18.147, 7.407, 21.694], [-15.89, 5.483, 21.697], [-13.648, 3.529, 21.675], [-16.053, 9.633, 21.67], [-9.413, 7.879, 21.683], [-17.999, 3.252, 21.674], [-20.396, 9.354, 21.684], [-13.784, 7.664, 23.786], [-11.53, 5.712, 23.786], [-9.276, 3.76, 23.786], [-11.671, 9.86, 23.786], [-18.15, 7.42, 23.786], [-15.897, 5.468, 23.786], [-13.643, 3.516, 23.786], [-16.038, 9.616, 23.786], [-9.417, 7.908, 23.786], [-18.01, 3.272, 23.786], [-20.404, 9.372, 23.786], [-11.6, 7.786, 23.786], [-9.347, 5.834, 23.786], [-7.093, 3.882, 23.786], [-20.334, 7.298, 23.786], [-15.967, 7.542, 23.786], [-13.713, 5.59, 23.786], [-11.46, 3.638, 23.786], [-13.854, 9.738, 23.786], [-18.08, 5.346, 23.786], [-15.826, 3.394, 23.786], [-18.221, 9.494, 23.786], [-13.854, 9.738, 25.898], [-11.6, 7.786, 25.898], [-9.347, 5.834, 25.898], [-7.093, 3.882, 25.898], [-18.221, 9.494, 25.898], [-15.967, 7.542, 25.898], [-13.713, 5.59, 25.898], [-11.46, 3.638, 25.898], [-20.334, 7.298, 25.898], [-18.08, 5.346, 25.898], [-15.826, 3.394, 25.898], [-13.784, 7.664, 25.898], [-11.53, 5.712, 25.898], [-9.276, 3.76, 25.898], [-11.671, 9.86, 25.898], [-18.15, 7.42, 25.898], [-15.897, 5.468, 25.898], [-13.643, 3.516, 25.898], [-16.038, 9.616, 25.898], [-9.417, 7.908, 25.898], [-18.01, 3.272, 25.898], [-20.404, 9.372, 25.898]]}, "structure_relaxed_by_DFT": {"cell_angstrom": [[-4.648, 8.051, 0.0], [-10.846, -2.684, 0.0], [0.0, 0.0, 31.399]], "elements": ["Nb", "Nb", "Nb", "Nb", "Nb", "Nb", "Nb", "Nb", "Nb", "Nb", "Nb", "Nb", "C", "C", "C", "C", "C", "C", "C", "C", "C", "C", "C", "C", "Nb", "Nb", "Nb", "Nb", "Nb", "Nb", "Nb", "Nb", "Nb", "Nb", "Nb", "Nb", "Al", "Al", "Al", "Al", "Al", "Al", "Al", "Al", "Al", "Al", "Al", "Al", "Nb", "Nb", "Nb", "Nb", "Nb", "Nb", "Nb", "Nb", "Nb", "Nb", "Nb", "Nb", "C", "C", "C", "C", "C", "C", "C", "C", "C", "C", "C", "C", "Nb", "Nb", "Nb", "Nb", "Nb", "Nb", "Nb", "Nb", "Nb", "Nb", "Nb", "Nb", "Al", "Al", "Al", "Al", "Al", "Al", "Al", "Al", "Al", "Al", "Al", "Al", "Ti", "Ti", "Ti", "Ti", "Ti", "Ti", "Ti", "Ti", "Ti", "Ti", "Ti", "N", "N", "N", "N", "N", "N", "N", "N", "N", "N", "N", "Ti", "Ti", "Ti", "Ti", "Ti", "Ti", "Ti", "Ti", "Ti", "Ti", "Ti", "N", "N", "N", "N", "N", "N", "N", "N", "N", "N", "N", "Ti", "Ti", "Ti", "Ti", "Ti", "Ti", "Ti", "Ti", "Ti", "Ti", "Ti", "N", "N", "N", "N", "N", "N", "N", "N", "N", "N", "N", "Ti", "Ti", "Ti", "Ti", "Ti", "Ti", "Ti", "Ti", "Ti", "Ti", "Ti", "N", "N", "N", "N", "N", "N", "N", "N", "N", "N", "N"], "positions_angstrom": [[-12.285, 3.565, 17.149], [-10.751, 0.758, 17.144], [-9.331, 3.365, 16.956], [-9.255, -1.955, 17.228], [-7.801, 0.798, 17.184], [-6.347, 3.649, 17.202], [-10.756, 6.272, 17.124], [-4.689, 1.095, 17.224], [-3.065, 3.705, 17.249], [-7.928, 6.254, 17.107], [-1.601, 0.883, 17.23], [-4.75, 6.24, 17.252], [-12.372, 5.342, 15.903], [-10.869, 2.573, 15.821], [-9.337, 5.306, 15.835], [-9.275, -0.106, 15.884], [-7.756, 2.618, 15.854], [-6.268, 5.393, 15.92], [-6.169, 0.014, 15.95], [-4.682, 2.782, 15.976], [-3.097, 5.403, 15.956], [-3.155, 0.036, 15.992], [-1.576, 2.662, 15.975], [-4.664, 8.022, 15.96], [-10.866, 4.444, 14.632], [-9.294, 1.705, 14.591], [-7.762, 4.468, 14.643], [-7.726, -0.926, 14.679], [-6.187, 1.791, 14.699], [-4.673, 4.502, 14.72], [-4.657, -0.869, 14.67], [-3.126, 1.811, 14.733], [-12.429, 1.744, 14.687], [-6.237, 7.179, 14.72], [-10.87, -0.946, 14.701], [-13.961, 4.453, 14.699], [-12.429, 3.555, 12.434], [-10.886, 0.853, 12.435], [-9.301, 3.554, 12.421], [-9.308, -1.791, 12.449], [-7.706, 0.865, 12.43], [-6.183, 3.575, 12.44], [-10.844, 6.249, 12.428], [-4.64, 0.909, 12.443], [-3.135, 3.579, 12.45], [-7.738, 6.267, 12.437], [-1.578, 0.895, 12.457], [-4.67, 6.282, 12.454], [-10.846, 4.473, 10.206], [-9.297, 1.789, 10.206], [-7.747, 4.473, 10.206], [-7.747, -0.895, 10.206], [-6.198, 1.789, 10.206], [-4.648, 4.473, 10.206], [-4.648, -0.895, 10.206], [-3.099, 1.789, 10.206], [-12.396, 1.789, 10.206], [-6.198, 7.157, 10.206], [-10.846, -0.895, 10.206], [-13.945, 4.473, 10.206], [-12.395, 5.368, 8.96], [-10.845, 2.684, 8.96], [-9.296, 5.368, 8.96], [-9.296, 0.0, 8.96], [-7.746, 2.684, 8.96], [-6.197, 5.368, 8.96], [-6.197, 0.0, 8.96], [-4.647, 2.684, 8.96], [-13.944, 2.684, 8.96], [-3.098, 0.0, 8.96], [-12.395, 0.0, 8.96], [-10.845, -2.683, 8.96], [-12.393, 3.58, 7.708], [-10.844, 0.896, 7.708], [-9.294, 3.58, 7.708], [-9.294, -1.788, 7.708], [-7.745, 0.896, 7.708], [-6.195, 3.58, 7.708], [-10.844, 6.263, 7.708], [-4.646, 0.896, 7.708], [-3.096, 3.58, 7.708], [-7.745, 6.263, 7.708], [-1.547, 0.896, 7.708], [-4.646, 6.263, 7.708], [-10.846, 4.473, 5.5], [-9.297, 1.789, 5.5], [-7.747, 4.473, 5.5], [-7.747, -0.894, 5.5], [-6.198, 1.789, 5.5], [-4.648, 4.473, 5.5], [-4.648, -0.894, 5.5], [-3.099, 1.789, 5.5], [-12.396, 1.789, 5.5], [-6.198, 7.157, 5.5], [-10.846, -0.894, 5.5], [-13.945, 4.473, 5.5], [-13.818, 7.835, 19.544], [-11.728, 5.703, 19.557], [-9.116, 3.907, 19.499], [-11.422, 9.893, 19.553], [-18.207, 7.388, 19.594], [-15.822, 5.531, 19.605], [-13.723, 3.564, 19.547], [-16.227, 9.716, 19.531], [-9.385, 7.802, 19.589], [-17.797, 3.278, 19.564], [-20.329, 9.398, 19.569], [-11.649, 7.848, 19.348], [-9.282, 5.847, 19.255], [-6.97, 3.867, 19.466], [-20.268, 7.207, 19.493], [-15.984, 7.632, 19.308], [-13.763, 5.743, 19.483], [-11.584, 3.681, 19.432], [-13.991, 9.886, 18.598], [-17.98, 5.375, 19.427], [-15.767, 3.448, 19.498], [-18.264, 9.466, 19.499], [-13.856, 9.78, 21.719], [-11.614, 7.819, 21.565], [-9.321, 5.847, 21.618], [-7.055, 3.894, 21.607], [-18.218, 9.508, 21.625], [-15.946, 7.608, 21.577], [-13.722, 5.667, 21.611], [-11.461, 3.667, 21.573], [-20.305, 7.285, 21.617], [-18.044, 5.362, 21.614], [-15.796, 3.428, 21.638], [-13.778, 7.731, 21.61], [-11.521, 5.745, 21.602], [-9.259, 3.767, 21.549], [-11.644, 9.881, 21.613], [-18.13, 7.437, 21.629], [-15.883, 5.515, 21.631], [-13.636, 3.558, 21.615], [-16.04, 9.665, 21.596], [-9.401, 7.91, 21.621], [-17.981, 3.288, 21.616], [-20.38, 9.383, 21.625], [-13.771, 7.69, 23.721], [-11.517, 5.738, 23.721], [-9.263, 3.786, 23.721], [-11.658, 9.886, 23.721], [-18.138, 7.446, 23.721], [-15.884, 5.494, 23.721], [-13.63, 3.542, 23.721], [-16.025, 9.642, 23.721], [-9.404, 7.934, 23.721], [-17.997, 3.298, 23.721], [-20.391, 9.398, 23.721], [-11.588, 7.812, 23.721], [-9.334, 5.86, 23.721], [-7.08, 3.908, 23.721], [-20.321, 7.324, 23.721], [-15.954, 7.568, 23.721], [-13.7, 5.616, 23.721], [-11.447, 3.664, 23.721], [-13.841, 9.764, 23.721], [-18.067, 5.372, 23.721], [-15.813, 3.42, 23.721], [-18.208, 9.52, 23.721], [-13.841, 9.764, 25.834], [-11.588, 7.812, 25.834], [-9.334, 5.86, 25.834], [-7.08, 3.908, 25.834], [-18.208, 9.52, 25.834], [-15.954, 7.568, 25.834], [-13.7, 5.616, 25.834], [-11.447, 3.664, 25.834], [-20.321, 7.324, 25.834], [-18.067, 5.372, 25.834], [-15.813, 3.42, 25.834], [-13.771, 7.69, 25.834], [-11.517, 5.738, 25.834], [-9.263, 3.786, 25.834], [-11.658, 9.886, 25.834], [-18.138, 7.446, 25.834], [-15.884, 5.494, 25.834], [-13.63, 3.542, 25.834], [-16.025, 9.642, 25.834], [-9.404, 7.934, 25.834], [-17.997, 3.298, 25.834], [-20.391, 9.398, 25.834]]}, "notes_on_the_results": {"warnings": ["The first layer has been pulled out of shape. For 1 of its 11 N, the nearest atom of the film's other layers is 3.13 Å away, against 2.11 Å as it was laid. Parting the film just behind that layer wasn't calculated."]}, "run_times": ["search of a film's placings with PET-MAD (184 atoms): 115 s on 16 vCPUs (AMD EPYC).", "r²SCAN+rVV10 relaxation of a slab, 5 runs (88 to 184 atoms): 39 to 748 s each on 16 vCPUs (AMD EPYC, Intel Xeon)."]}